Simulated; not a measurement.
{"formula": "AgSn2TeSe2", "space_group": "Cmc2_1", "property": "relaxed structure and formation energy", "method": {"name": "r²SCAN+rVV10", "program": "dft"}, "notes": ["A learned potential took the relaxation's first steps, and DFT finished it. No distortion of lower symmetry was looked for, except any that an order of spins or orbitals brings, so the crystal may be unstable against one.", "The values with spin–orbit coupling rest on a further run, with no atom moved. All the others leave it out.", "The hull is built from a list of measured and predicted phases of these elements, in the same method. Most of those were relaxed by a learned potential and then loosely by DFT, which in a few left the potential's cell as it was.", "In our tests the cohesive energies of 22 transition metals missed by 0.4 eV per atom on average, and a compound carries its elements' errors in proportion.", "The states at the Fermi level are averaged over about 0.1 eV.", "Our list of phases has no other structure of this formula, so none was compared."], "values": {"formation_energy_eV_per_atom": -0.232, "energy_above_hull_meV_per_atom": 116, "cohesive_energy_eV_per_atom": 3.23, "band_gap_eV": 0.0, "states_at_fermi_level_per_eV_per_atom": 0.41, "unenhanced_sommerfeld_coefficient_mJ_per_K2_per_mol_of_atoms": 0.96, "density_g_per_cm3": 6.18, "volume_Å3_per_atom": 28.24, "magnetic_order": "none", "formation_energy_with_spin_orbit_eV_per_atom": -0.227, "band_gap_with_spin_orbit_eV": 0.0, "states_at_fermi_level_with_spin_orbit_per_eV_per_atom": 0.35, "dimensions_of_bonding": 3, "is_polar": true, "nearest_neighbours_Å": {"Ag–Se": 2.65, "Sn–Se": 2.67, "Ag–Te": 2.77}, "neighbours": {"Ag": "2 Se at 2.65 Å and 2 Te at 2.77 and 2.99 Å [AgSe₂Te₂, with angles of 90, 99, 109 and 124°]", "Sn": "3 Se (1 at 2.67, 1 at 2.70 and 1 at 3.12 Å) and 2 Te at 2.96 and 3.44 Å [1 more Se at 3.74 Å]", "Te": "2 Ag at 2.77 and 2.99 Å and 4 Sn (2 at 2.96 and 2 at 3.44 Å)", "Se": "1 Ag at 2.65 Å and 3 Sn (1 at 2.67, 1 at 2.70 and 1 at 3.12 Å)"}, "shortest_distances_of_other_pairs_Å": {"Sn–Sn": 3.99}, "lowest_mixture_of_other_formulas": [{"formula": "SnSe", "space_group": "Pnma", "share_of_atoms": 0.333, "formation_energy_eV_per_atom": -0.478, "structure_is_from": "the Materials Project"}, {"formula": "AgSnSe2", "space_group": "R-3m", "share_of_atoms": 0.333, "formation_energy_eV_per_atom": -0.357, "structure_is_from": "the Materials Project"}, {"formula": "AgSnTe2", "space_group": "R-3m", "share_of_atoms": 0.333, "formation_energy_eV_per_atom": -0.208, "structure_is_by_analogy": true}], "energy_above_that_mixture_meV_per_atom": 116}, "structure": {"cell": {"a": 12.301, "b": 6.985, "c": 7.888}, "sites": [["Ag", "4a", 0, 0.2119, 0], ["Sn", "8b", 0.1623, 0.2895, 0.4591], ["Te", "4a", 0, 0.4285, 0.7066], ["Se", "8b", 0.1749, 0.0454, 0.128]], "relaxed_in": "r²SCAN+rVV10", "before_relaxation": {"source": "a calculated one from the Alexandria database", "space_group": "Cmc2_1", "cell": {"a": 12.587, "b": 7.108, "c": 7.985}, "sites": [["Ag", "4a", 0, 0.2215, 0], ["Sn", "8b", 0.16, 0.2819, 0.4498], ["Te", "4a", 0, 0.4239, 0.6979], ["Se", "8b", 0.1759, 0.0546, 0.1144]]}}, "notes_on_the_results": {"notes": ["Through its 2 Te and 2 Se, Ag shares edges with 4 Sn, and corners with 2 Ag (Ag–Te–Ag 156°) and 6 Sn. Through its 2 Te and 3 Se, Sn shares edges with 2 Ag and 1 Sn, and corners with 3 Ag and 10 Sn (Sn–Se/Te–Sn 100 to 164°).", "The formation energy is relative to fcc Ag, grey Sn, trigonal Te and trigonal Se.", "No lower state came from starting with parallel spins."], "on_the_method": {"known_error": "On compounds with a large volume per atom in our tests, it missed measured formation enthalpies by 0.06 eV per atom and volumes by 1.7% on average. Its competing phases and elements may have used any of our builds. Put on one zero, their energies agreed within 0.13 meV per atom in nine of ten, but about one magnetic run in fifty ended in another state."}}, "run_times": {"relaxation_and_ground_state": ["The learned potential PET-MAD, first guess at the structure, which DFT may not use (12 atoms): 15 s on 4 vCPUs (AMD EPYC).", "r²SCAN+rVV10 single point, 2 runs (12 atoms): 19 s (90 k-points, light settings) and 29 s (36 k-points, spin-polarised) on 4 vCPUs (AMD EPYC).", "r²SCAN+rVV10 single point, 3 runs (12 atoms): from 10 s (90 k-points, spin-polarised, light settings) to 19 s (300 k-points) on 16 vCPUs (AMD EPYC), summing to 42 s.", "r²SCAN+rVV10 relaxation (12 atoms, 135 k-points, 8 steps): 37 s on 16 vCPUs (AMD EPYC).", "r²SCAN+rVV10 single point with band energies (12 atoms, 144 k-points, bands at 133 k-points): 25 s on 16 vCPUs (AMD EPYC).", "r²SCAN+rVV10 single point with density of states (12 atoms, 90 k-points, 720-point k-mesh for the density of states): 31 s on 16 vCPUs (AMD EPYC).", "r²SCAN+rVV10+SOC single point with density of states (12 atoms, 90 k-points, 720-point k-mesh for the density of states): 80 s on 16 vCPUs (AMD EPYC).", "Together these used 62 vCPU-minutes."]}}